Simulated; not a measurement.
{"material": "amorphous SiO₂/largely crystalline HfO₂ with an oxide layer of 75% B and 25% Sm", "family": "dipole layers between amorphous silica and largely crystalline hafnia", "design": {"dopant": "Sm", "codopant": "B", "share": 75}, "added_cations_1e14_per_cm2": {"B": 5.44, "Sm": 1.81}, "method": "Learned potentials made this structure. NEP89 quenched the two films, and PET-MAD relaxed them, and then, with every mass set to 25 u, melted the middle of the stack at 5000 K, held it at 3200 K for 4.5 ps, cooled it to 1400 K in 9 ps and then to 100 K, and relaxed it. r²SCAN in our DFT code at 500 eV (PAW, Γ point, dipole correction) then relaxed it for up to 12 steps, towards 0.12 eV/Å. Atoms tagged 0 stayed where the potentials put them, and those tagged 2 moved as one body. The undoped stacks' and crystalline oxides' values were calculated beforehand in our DFT code, with the same PAW files. A threshold shift is the vacuum step of a blank, which is the same stack with a layer of HfO₂, less this stack's. The learned potential is poor for open 4f shells, so it melted Y in place of Sm, and only the DFT relaxation tells the two apart. There Sm is trivalent, with its 4f electrons held in the core, so their levels are left out of the gap.", "check_against_measurements": "This method missed its check: for six elements, differences between mean shifts were 0.32 V off, where 0.25 was allowed and predicting no change gives 0.44. That supports a large change's direction, and not its size. The other quantities are unchecked. No measured shift was compared for B. No measured shift was compared for Sm.", "limits": "There is no silicon channel, gate metal or fixed charge, and the layer was put at the interface by hand. The potentials have no explicit long-range electrostatics. PET-MAD's energies favour large dipoles more than r²SCAN's do, so it probably exaggerates differences between layers. The slab's free faces can set its gap. The melt's height is fixed by an assumed volume for each oxide, which the added thickness mostly repeats.", "note": "This is one small glass. Its step scatters from glass to glass by 0.6 to 1.2 V, depending on the layer, so only the mean of many is a prediction. A state's shares are as our DFT code divides it among the atoms, and another division would give other shares.", "caution": "Some of these results are doubtful; see the notes after them.", "zero_of_the_shifts": "The blank only adds HfO₂ to HfO₂, which should shift nothing, yet its vacuum step lies 0.26 ± 0.05 V from that of the stack with no layer, for an unknown cause. So the zero of these shifts is unsure by about that much, and those from the blank were mostly more negative than the measured ones. This layer's mean shift is negative from the blank and positive from the stack with no layer, so the calculation doesn't show which way it moves a threshold.", "threshold_shift_of_all_cells_V": {"mean": -0.208, "standard_error": 0.078, "cells": 127, "mean_from_the_stack_with_no_layer": 0.052}, "r2SCAN": {"vacuum_step_hafnia_less_silica_eV": -1.426, "slab_gap_eV": 4.192, "highest_filled_state_shares": {"O": 0.95, "Si": 0.0, "Hf": 0.04, "Sm": 0.0, "B": 0.0}, "lowest_empty_state_shares": {"O": 0.38, "Si": 0.0, "Hf": 0.61, "Sm": 0.01, "B": 0.0}, "threshold_shift_V": -0.429, "largest_force_left_eV_per_angstrom": 0.088, "dopants": {"B": {"effective_coordination_number": 3.13, "oxygen_bond_angstrom": 1.396, "share_of_its_oxygens_on_Si": 0.31, "share_of_its_oxygens_on_Hf": 0.5}, "Sm": {"effective_coordination_number": 7.02, "oxygen_bond_angstrom": 2.411, "share_of_its_oxygens_on_Si": 0.53, "share_of_its_oxygens_on_Hf": 0.53}}, "Si_O_Si_bridges": 44, "oxygens_on_one_Si": 9, "O_O_bonds": 0}, "structure_from_the_learned_potentials": {"cell_angstrom": [10.5, 10.5, 29.0], "elements": "O O O O O O O O O O Si O O Si O Si O Si Si Si O O Si O Si Si O O O O O O O O O Si Si Si Si O O O O Si Si Si Si O O O O O O Si O Si Si Si O Si Si O O O Si O O O O O O O Hf O O Hf O O O Hf Hf O Hf O Hf Hf Hf Hf O Hf O O Hf O O O Hf Hf Hf O O O O O O O O O O O O Hf Hf O Hf Hf O O O Hf O O Hf O O O O O Hf O O O O O O Hf O O Hf O O O O Hf Sm O O O O B Sm B B O O B B B O O O O O O", "tags": "00000010100110011001011100111000000101111111001101010010101110101011111111121122221111221121212211222221111222121122121111112121212212212211222211111111111111111111", "positions_angstrom": [[5.554, 1.892, 6.324], [6.562, 4.452, 5.816], [10.26, 9.547, 7.761], [0.335, 1.472, 8.88], [4.855, 10.169, 7.688], [3.696, 0.195, 5.348], [6.524, 4.626, 15.23], [0.95, 10.071, 5.434], [9.574, 0.568, 12.127], [6.982, 8.707, 7.789], [5.445, 3.518, 6.618], [3.188, 7.357, 13.594], [5.651, 0.672, 12.77], [2.313, 3.588, 6.252], [0.058, 5.784, 8.027], [4.277, 6.378, 9.61], [7.428, 1.77, 11.221], [0.138, 5.9, 6.412], [1.889, 1.726, 8.484], [4.496, 7.109, 12.618], [4.656, 7.613, 8.593], [2.788, 5.695, 9.126], [0.609, 10.348, 14.985], [8.093, 4.205, 9.982], [2.177, 0.62, 5.808], [10.296, 10.442, 9.09], [6.184, 3.374, 12.986], [3.934, 10.266, 11.363], [7.367, 9.704, 11.814], [8.821, 9.131, 5.731], [3.919, 3.954, 6.16], [5.776, 3.847, 8.208], [0.394, 7.495, 6.062], [2.238, 0.575, 7.416], [6.264, 9.827, 5.548], [5.709, 9.776, 11.655], [7.304, 8.705, 6.176], [6.078, 2.105, 12.042], [1.112, 5.712, 9.316], [10.059, 8.456, 12.109], [8.78, 0.046, 9.675], [5.715, 5.582, 9.82], [3.95, 6.881, 11.122], [3.585, 1.358, 11.112], [7.601, 5.665, 6.258], [6.919, 4.729, 9.012], [8.257, 0.383, 11.184], [5.186, 8.598, 12.705], [7.612, 5.646, 7.88], [2.858, 1.68, 12.52], [9.173, 5.46, 5.811], [9.232, 3.686, 12.295], [2.057, 3.175, 7.799], [10.387, 9.056, 6.218], [0.735, 9.971, 10.412], [5.102, 0.3, 6.204], [5.597, 4.572, 13.943], [5.566, 8.991, 8.554], [1.19, 6.498, 12.63], [0.195, 9.925, 11.965], [9.386, 4.555, 10.939], [7.103, 7.134, 5.721], [5.54, 6.006, 13.129], [1.957, 2.213, 5.385], [0.086, 7.036, 11.59], [1.336, 4.87, 5.902], [5.797, 9.462, 10.047], [7.139, 6.182, 17.663], [5.162, 9.91, 15.55], [0.826, 7.088, 10.145], [2.766, 1.624, 9.788], [9.277, 6.101, 11.444], [3.728, 0.425, 16.644], [7.812, 10.108, 19.313], [8.139, 7.196, 19.997], [1.353, 7.226, 22.12], [4.003, 4.276, 14.162], [9.046, 4.502, 19.28], [8.353, 5.861, 23.596], [10.103, 4.562, 23.225], [4.855, 1.977, 22.123], [4.855, 5.858, 23.592], [9.827, 6.327, 19.315], [8.502, 1.948, 19.992], [2.542, 3.011, 14.094], [6.364, 8.702, 19.546], [6.601, 9.81, 23.222], [6.606, 4.565, 23.223], [10.359, 0.9, 18.348], [6.625, 1.52, 19.179], [6.602, 8.338, 21.83], [2.38, 6.689, 17.465], [1.352, 1.976, 22.124], [1.194, 6.917, 19.979], [1.352, 8.666, 23.645], [8.351, 0.608, 23.599], [1.671, 8.192, 18.499], [9.846, 10.13, 19.62], [10.101, 9.812, 23.223], [3.104, 3.087, 21.838], [10.103, 3.088, 21.837], [8.35, 8.667, 23.642], [4.856, 3.418, 23.649], [5.907, 0.694, 17.327], [10.172, 8.426, 18.477], [4.579, 4.655, 19.213], [1.442, 4.152, 18.535], [4.85, 0.608, 23.595], [10.103, 8.337, 21.833], [3.103, 8.339, 21.833], [3.52, 1.496, 15.004], [8.352, 7.226, 22.118], [3.109, 3.418, 19.413], [8.188, 7.825, 16.183], [4.852, 7.226, 22.118], [3.104, 4.562, 23.225], [1.535, 2.077, 20.067], [1.354, 5.857, 23.593], [3.227, 1.789, 18.077], [6.379, 5.336, 19.459], [1.599, 6.088, 14.885], [3.131, 9.551, 18.011], [1.274, 5.306, 16.686], [5.292, 7.042, 19.948], [8.354, 3.419, 23.649], [4.97, 10.012, 19.772], [10.1, 5.809, 21.637], [9.851, 3.003, 16.957], [8.353, 1.975, 22.125], [4.749, 2.034, 20.042], [1.352, 3.415, 23.652], [3.096, 0.56, 21.638], [6.806, 3.375, 18.394], [3.103, 5.811, 21.638], [10.099, 0.559, 21.64], [3.11, 0.326, 19.623], [4.853, 8.666, 23.646], [6.6, 0.56, 21.638], [10.241, 2.82, 18.957], [1.449, 9.718, 19.945], [1.35, 0.607, 23.597], [6.605, 5.81, 21.635], [6.606, 3.088, 21.836], [3.102, 9.813, 23.223], [3.578, 10.186, 13.643], [0.273, 1.393, 15.216], [9.832, 9.39, 15.364], [6.351, 8.402, 17.576], [10.015, 5.892, 17.292], [1.972, 6.631, 13.736], [8.085, 4.379, 16.637], [7.209, 7.473, 17.098], [10.11, 3.555, 13.351], [4.895, 2.303, 10.944], [1.393, 3.412, 15.761], [8.537, 9.132, 15.823], [6.281, 10.28, 16.299], [0.033, 2.756, 15.668], [9.651, 3.468, 14.676], [1.12, 10.094, 13.338], [0.924, 3.515, 13.087], [7.607, 10.138, 15.929], [0.365, 4.496, 10.179], [2.057, 9.937, 15.629]]}, "structure_after_r2SCAN": {"cell_angstrom": [10.5, 10.5, 29.0], "elements": "O O O O O O O O O O Si O O Si O Si O Si Si Si O O Si O Si Si O O O O O O O O O Si Si Si Si O O O O Si Si Si Si O O O O O O Si O Si Si Si O Si Si O O O Si O O O O O O O Hf O O Hf O O O Hf Hf O Hf O Hf Hf Hf Hf O Hf O O Hf O O O Hf Hf Hf O O O O O O O O O O O O Hf Hf O Hf Hf O O O Hf O O Hf O O O O O Hf O O O O O O Hf O O Hf O O O O Hf Sm O O O O B Sm B B O O B B B O O O O O O", "tags": "00000010100110011001011100111000000101111111001101010010101110101011111111121122221111221121212211222221111222121122121111112121212212212211222211111111111111111111", "positions_angstrom": [[5.554, 1.892, 6.324], [6.562, 4.452, 5.816], [10.26, 9.547, 7.761], [0.335, 1.472, 8.88], [4.855, 10.169, 7.688], [3.696, 0.195, 5.348], [6.531, 4.658, 15.194], [0.95, 10.071, 5.434], [9.615, 0.62, 12.096], [6.982, 8.707, 7.789], [5.445, 3.518, 6.618], [3.256, 7.403, 13.57], [5.69, 0.706, 12.731], [2.313, 3.588, 6.252], [0.058, 5.784, 8.027], [4.272, 6.377, 9.599], [7.44, 1.799, 11.158], [0.138, 5.9, 6.412], [1.889, 1.726, 8.484], [4.55, 7.124, 12.577], [4.656, 7.613, 8.593], [2.776, 5.708, 9.13], [0.681, 10.328, 14.959], [8.093, 4.229, 9.994], [2.177, 0.62, 5.808], [10.296, 10.442, 9.09], [6.262, 3.403, 12.947], [4.025, 10.288, 11.283], [7.416, 9.757, 11.826], [8.821, 9.131, 5.731], [3.919, 3.954, 6.16], [5.776, 3.847, 8.208], [0.394, 7.495, 6.062], [2.238, 0.575, 7.416], [6.264, 9.827, 5.548], [5.767, 9.805, 11.617], [7.304, 8.705, 6.176], [6.11, 2.135, 12.007], [1.102, 5.725, 9.319], [9.991, 8.494, 12.073], [8.785, 0.058, 9.663], [5.71, 5.582, 9.812], [3.95, 6.882, 11.11], [3.619, 1.368, 11.081], [7.601, 5.665, 6.258], [6.919, 4.729, 9.012], [8.288, 0.427, 11.167], [5.259, 8.598, 12.641], [7.612, 5.646, 7.88], [2.847, 1.64, 12.475], [9.173, 5.46, 5.811], [9.255, 3.678, 12.299], [2.057, 3.175, 7.799], [10.387, 9.056, 6.218], [0.747, 9.966, 10.398], [5.102, 0.3, 6.204], [5.641, 4.592, 13.886], [5.566, 8.991, 8.554], [1.205, 6.638, 12.635], [0.195, 9.934, 11.945], [9.391, 4.567, 10.949], [7.103, 7.134, 5.721], [5.593, 6.02, 13.072], [1.957, 2.213, 5.385], [0.069, 7.079, 11.589], [1.336, 4.87, 5.902], [5.889, 9.448, 10.029], [7.289, 6.172, 17.663], [5.28, 9.942, 15.509], [0.799, 7.099, 10.139], [2.784, 1.63, 9.772], [9.287, 6.101, 11.484], [3.855, 0.468, 16.596], [8.024, 10.06, 19.263], [8.353, 7.157, 19.967], [1.572, 7.18, 22.087], [4.05, 4.274, 14.078], [9.257, 4.469, 19.254], [8.571, 5.814, 23.563], [10.322, 4.515, 23.192], [5.074, 1.931, 22.09], [5.074, 5.812, 23.559], [10.049, 6.295, 19.283], [8.715, 1.891, 19.955], [2.6, 3.003, 14.005], [6.567, 8.677, 19.518], [6.82, 9.764, 23.189], [6.824, 4.518, 23.19], [10.601, 0.85, 18.33], [6.811, 1.467, 19.151], [6.82, 8.291, 21.797], [2.551, 6.676, 17.401], [1.571, 1.929, 22.091], [1.418, 6.888, 19.944], [1.57, 8.62, 23.612], [8.57, 0.562, 23.566], [1.89, 8.174, 18.46], [10.063, 10.088, 19.595], [10.32, 9.766, 23.19], [3.323, 3.041, 21.805], [10.322, 3.041, 21.804], [8.569, 8.621, 23.609], [5.075, 3.371, 23.616], [6.08, 0.704, 17.285], [10.391, 8.386, 18.454], [4.786, 4.632, 19.185], [1.641, 4.122, 18.492], [5.068, 0.562, 23.562], [10.322, 8.291, 21.8], [3.322, 8.292, 21.8], [3.562, 1.508, 14.967], [8.571, 7.179, 22.084], [3.313, 3.413, 19.4], [8.3, 7.792, 16.153], [5.071, 7.18, 22.085], [3.323, 4.515, 23.192], [1.754, 2.049, 20.037], [1.572, 5.81, 23.56], [3.427, 1.801, 18.051], [6.591, 5.299, 19.442], [1.712, 6.061, 14.837], [3.313, 9.572, 17.962], [1.447, 5.28, 16.647], [5.503, 7.011, 19.936], [8.572, 3.372, 23.616], [5.199, 10.02, 19.719], [10.319, 5.762, 21.604], [10.012, 2.932, 16.942], [8.572, 1.929, 22.092], [4.945, 2.019, 20.013], [1.571, 3.369, 23.619], [3.314, 0.513, 21.605], [6.991, 3.334, 18.396], [3.322, 5.764, 21.605], [10.317, 0.513, 21.606], [3.311, 0.316, 19.583], [5.071, 8.62, 23.613], [6.819, 0.514, 21.605], [10.446, 2.782, 18.914], [1.665, 9.686, 19.931], [1.569, 0.561, 23.564], [6.823, 5.764, 21.602], [6.824, 3.042, 21.802], [3.32, 9.767, 23.19], [3.603, 10.102, 13.616], [0.354, 1.381, 15.13], [9.926, 9.355, 15.334], [6.47, 8.376, 17.555], [10.205, 5.865, 17.255], [2.031, 6.68, 13.708], [8.224, 4.352, 16.544], [7.33, 7.454, 17.082], [10.16, 3.573, 13.334], [4.896, 2.363, 10.95], [1.498, 3.384, 15.702], [8.636, 9.097, 15.778], [6.405, 10.302, 16.24], [0.152, 2.731, 15.635], [9.732, 3.466, 14.673], [1.135, 10.054, 13.311], [0.971, 3.583, 13.05], [7.718, 10.108, 15.862], [0.363, 4.51, 10.184], [2.119, 9.932, 15.627]]}, "notes_on_the_results": {"known_limit": "Where our DFT code holds a lanthanide's 4f shell in the core, it uses pslibrary's PAW files with an added f projector. That projector was set by agreement with VASP, so a repeat in VASP isn't wholly independent. "}, "run_times": ["melt and quench of 2 cells with the learned potential PET-MAD, 64 runs (164 atoms): 2,184 to 7,458 s each on 4 vCPUs (AMD EPYC, Intel Xeon).", "r²SCAN relaxation in our DFT code, 128 runs (164 atoms): 127 to 865 s each on 16 vCPUs (AMD EPYC, Intel Xeon).", "HSE06 single point in our DFT code, 4 runs (164 atoms): 640 to 742 s each on 16 vCPUs (AMD EPYC, Intel Xeon)."]}